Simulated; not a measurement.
{"formula": "NaTl2InF6", "space_group": "Fm-3m", "property": "orbital make-up of the electronic states", "method": {"name": "r²SCAN, with Löwdin's projections of the states", "program": "our DFT code", "known_error": "In our tests on 61 crystals, our DFT code and VASP agreed within 0.05 eV on a centre and 1 point on a share nine times in ten, but another choice of orbitals often changes a share by 10 to 60% of itself, and typically moves a centre by 0.1 eV, or by 0.3 for an early metal's d and 0.7 for a metal's p."}, "notes": ["Our DFT code projects the states on free atoms' orbitals, made orthogonal by Löwdin's method, and our own script averages over energy, so counts and shares are approximate.", "A shell's centre is the mean energy of the middle 80% of its filled states, over all its element's atoms, and its marks are the means around their 10% and 90% points. Its count includes its share of the bonds, so a formally empty shell has one too.", "What a shell has below the lowest energy that is counted, as in the 2s bands of N, O and F, is left out, so its count can be short.", "Energies are from the valence-band top, and states are counted down to −12 eV, or −17 for Tl 6s and In 5s. A shell may have gaps between its marks, so its centre is a mean and needn't be a level. Weight in a distant band can pull a mark far out, and the centre too.", "The shares of the highest filled and the lowest empty state are means over any states that are degenerate with them. Those within 0.3 eV can differ, since a flatter band nearby can outweigh that state.", "The rest of the states lies in shells that aren't named, such as most elements' outer s, or in no orbital, as between the atoms. Most metals' empty p shells aren't projected on, so their neighbours' counts and shares take in part of that weight.", "These states are calculated without spin–orbit coupling, which would split In 5p and Tl 6p.", "The remaining notes are on the crystal's structure and ground state.", "Without spin–orbit coupling, the gap in r²SCAN of a halide of Tl or Pb is typically about 10% too narrow.", "With spin–orbit coupling a gap in r²SCAN is usually too narrow, so it needn't be nearer the real one than the gap without."], "structure": {"cell": {"a": 8.649}, "sites": [["Na", "4a", 0, 0, 0], ["Tl", "8c", 0.25, 0.25, 0.25], ["In", "4b", 0.5, 0.5, 0.5], ["F", "24e", 0.2598, 0, 0]], "relaxed_in": "r²SCAN", "starting_structure": "a calculated one from the Materials Project"}, "values": {"filled_shells": {"Tl 6s": {"electrons_per_atom": 1.8, "centre_eV": -1.66, "lower_mark_eV": -3.7, "upper_mark_eV": -0.1}, "Tl 6p": {"electrons_per_atom": 0.4, "centre_eV": -2.4, "lower_mark_eV": -3.4, "upper_mark_eV": -1.5}, "In 5s": {"electrons_per_atom": 0.4, "centre_eV": -4.7, "lower_mark_eV": -4.9, "upper_mark_eV": -4.6}, "In 5p": {"electrons_per_atom": 0.6, "centre_eV": -3.39, "lower_mark_eV": -3.8, "upper_mark_eV": -2.8}, "F 2p": {"electrons_per_atom": 5.7, "centre_eV": -2.07, "lower_mark_eV": -3.7, "upper_mark_eV": -1.2}}, "shares_within_0.3_eV_of_the_valence_band_top_percent": {"Tl 6s": 52, "F 2p": 46, "Tl 6p": 1, "the rest": 1}, "shares_within_0.3_eV_of_the_conduction_band_bottom_percent": {"Tl 6p": 71, "F 2p": 10, "In 5s": 7, "Tl 6s": 1, "the rest": 11}, "shares_of_the_highest_filled_state_percent": {"Tl 6s": 52, "F 2p": 46, "the rest": 1}, "shares_of_the_lowest_empty_state_percent": {"Tl 6p": 73, "F 2p": 9, "In 5s": 6, "the rest": 12}}, "ground_state": {"method": "r²SCAN", "program": "our DFT code", "energy_above_hull_meV_per_atom": 0, "magnetic_order": "none"}, "run_times": {"this_property": ["Our DFT code, r²SCAN single point with density of states (10 atoms, 5×5×5 k-mesh, 11×11×11 k-mesh for the density of states): 5 s on 16 vCPUs (AMD EPYC)."]}}